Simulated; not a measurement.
{"formula": "Fe2Ni", "space_group": "Immm", "property": "orbital make-up of the electronic states", "method": {"name": "r²SCAN, with Löwdin's projections of the states", "program": "our DFT code", "known_error": "In our tests on 61 crystals, our DFT code and VASP agreed within 0.05 eV on a centre and 1 point on a share nine times in ten, but another choice of orbitals often changes a share by 10 to 60% of itself, and typically moves a centre by 0.1 eV, or by 0.3 for an early metal's d and 0.7 for a metal's p."}, "notes": ["Our DFT code projects the states on free atoms' orbitals, made orthogonal by Löwdin's method, and our own script averages over energy, so counts and shares are approximate.", "A shell's centre is the mean energy of the middle 80% of its filled states, over all its element's atoms, and its marks are the means around their 10% and 90% points. Its count includes its share of the bonds, so a formally empty shell has one too.", "Energies are from the Fermi level, and states are counted down to −12 eV. A shell may have gaps between its marks, so its centre is a mean and needn't be a level. Weight in a distant band can pull a mark far out, and the centre too.", "Densities of states are of both spins, and are converged to about 5%, except beside narrow peaks and in dips. Those at the Fermi level are averaged over about 0.1 eV, so beside a steep edge they take in its tail.", "The rest of the states lies in shells that aren't named, such as most elements' outer s, or in no orbital, as between the atoms. Most metals' empty p shells aren't projected on, so their neighbours' counts and shares take in part of that weight.", "The remaining notes are on the crystal's structure and ground state.", "r²SCAN puts the magnetic metals Cr, Fe and Co too low in energy beside many of their compounds, so one that has been made can seem unstable, most of all where that element is among its competing phases.", "r²SCAN can give a metal moments that are too large, or that the real one lacks, and can choose the wrong order."], "structure": {"cell": {"a": 2.635, "b": 3.159, "c": 8.328}, "sites": [["Fe", "4i", 0, 0, 0.3348], ["Ni", "2a", 0, 0, 0]], "relaxed_in": "r²SCAN", "starting_structure": "a calculated one from the Alexandria database"}, "values": {"filled_shells": {"Fe 3d": {"electrons_per_atom": 6.7, "centre_eV": -3.06, "lower_mark_eV": -5.1, "upper_mark_eV": -1.1}, "Ni 3d": {"electrons_per_atom": 8.8, "centre_eV": -2.65, "lower_mark_eV": -4.5, "upper_mark_eV": -1.2}}, "states_at_the_fermi_level_per_eV_per_atom": 0.53, "mean_states_per_eV_per_atom_in_ranges_from_the_fermi_level": {"−1.5 to 0 eV": 0.82, "−0.3 to 0 eV": 0.64, "0 to 0.3 eV": 0.51, "0 to 1.5 eV": 0.9}, "shares_at_the_fermi_level_percent": {"Fe 3d": 55, "Ni 3d": 25, "the rest": 20}, "states_at_the_fermi_level_per_eV_per_atom_of_its_element": {"Fe 3d": 0.43, "Ni 3d": 0.4}}, "ground_state": {"method": "r²SCAN", "program": "our DFT code", "energy_above_hull_meV_per_atom": 38, "magnetic_order": "ferromagnetic"}, "notes_on_the_results": {"notes": ["Within 1.5 eV of the Fermi level the density of states, per eV and atom and averaged over about 0.1 eV, is highest (1.91) at −1.45 eV. Within 1.5 eV of the Fermi level it is lowest (0.47) at +0.15 eV."]}, "run_times": {"this_property": ["Our DFT code, r²SCAN single point with density of states (3 atoms, 14×14×14 k-mesh, 26×26×26 k-mesh for the density of states, spin-polarised): 37 s on 16 vCPUs (AMD EPYC)."]}}